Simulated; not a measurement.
{"material": "Cu(111) on MgTiO₃(10−14) (ilmenite structure)", "family": "metal films on oxides and halides", "design": {"metal": "Cu(111)", "substrate": "MgTiO3(10-14)"}, "interface": "Cu(111) on MgTiO₃(10−14) (ilmenite structure)", "metal_structure": "fcc", "model": "A clean film on a clean face, at 0 K. It is strained to a common cell with at least six of its atoms to a layer, and never to a smaller one or a multiple of that, even where the two lattices match, so it usually meets the face at many different sites. The work of adhesion is the work to part them, or twice the metal's surface energy if that is less. The contact angle follows from it by the Young–Dupré equation.", "method": "r²SCAN+rVV10 with PAW at 450 eV, in the DFT code. The learned potential PET-MAD searched for the face's reconstruction and the film's placing, and DFT relaxed the lowest that it found, with the ceramic's lower half held and the film's outer layers rigid. There is no dipole correction. Each material's crystal and surface energy, and an insulator's band edges, were calculated once beforehand, and aren't among this design's timed runs.", "check_against_measurements": {"summary": "The work of adhesion was compared with published wetting, mostly read at second hand (Harding 1970, Ogino 1973, Li 1992, Gladkikh 2015, and others). Nearly all is of liquid drops, whose works were divided by 0.78, the median ratio of the liquids' measured tensions to the calculated surface energies. On 46 pairs, changes were 0.73 J/m² off, against 0.84 for predicting none, but changes of substrate alone were no better than predicting none, and Fe, Co and Ni on silica came out about 1 J/m² too low. So the least change is supported only for a change of metal. A single contact angle, fitted to all pairs, does better, at 0.60. Pairs that reacted in the laboratory were left out, though some are allowed here, such as Ti on MgO. The angle was not scored, and the height and the barrier are unchecked. Three pairs that were found later, on Y₂O₃ and BaTiO₃, were missed by 0.4 to 0.6 J/m², and leave those figures nearly as they are. Only 16 of the listed crystals were compared, so the rest are unchecked, as are films of Sb, Bi and compounds.", "properties": {"work of adhesion": {"bar": "missed, with an error in a change of 0.73 J/m² where at most 0.45 was allowed, and 73% of signs right where 80% were needed", "least_change_taken_as_resolved": "0.8 J/m²"}}, "failed": {"a work of adhesion's change between two substrates": "an error in a change of 0.68 J/m², against a bar of 0.45 and 0.60 for predicting no change"}}, "warnings": ["There is no Hubbard U, and no spin unless the metal is a magnet, so electrons that pass to the oxide's cations are poorly described."], "work_of_adhesion_J_per_m2": 0.9, "work_to_part_J_per_m2": 0.9, "work_to_part_before_sides_relax_J_per_m2": 1.17, "work_to_part_by_PET_MAD_J_per_m2": 0.57, "given_back_as_sides_relax_J_per_m2": {"film": 0.05, "ceramic": 0.22}, "contact_angle_degrees": 121, "metal_surface_energy_J_per_m2": 1.85, "ceramic_surface_energy_mean_of_both_faces_J_per_m2": 1.35, "first_layer_above_highest_ceramic_atom_angstrom": 1.65, "first_layer_to_nearest_ceramic_atom": {"Cu–O": {"least_angstrom": 2.05, "mean_angstrom": 2.59, "film_atoms": 14, "film_atoms_near_the_least": 6, "near_means_within_angstrom": 0.35}, "Cu–Mg": {"least_angstrom": 2.8, "mean_angstrom": 3.44, "film_atoms": 14, "film_atoms_near_the_least": 6, "near_means_within_angstrom": 0.35}, "Cu–Ti": {"least_angstrom": 2.87, "mean_angstrom": 3.46, "film_atoms": 14, "film_atoms_near_the_least": 6, "near_means_within_angstrom": 0.35}}, "in_the_top_angstrom_of_a_cell_of_the_bare_face": "3 O and 1 Ti", "area_angstrom2": 74.9, "film_principal_strains": [0.0319, -0.0554], "angle_as_laid_between_film_shortest_in_plane_bond_and_face_shortest_repeat_degrees": 0.0, "k_mesh": [5, 2, 1], "electron_barrier_with_HSE06_edges_eV": 1.19, "ceramic_HSE06_gap_on_its_mesh_eV": 5.34, "barrier_range_over_the_middle_atoms_eV": 0.18, "barrier_definition": "The bulk's HSE06 conduction edge, lined up on the electrostatic potential at the slab's middle atoms, less the slab's r²SCAN+rVV10 Fermi level. The range is the span of those atoms' line-ups. That span is between single sites of a thin, relaxed slab, and isn't the mean's error. In 173 test designs the innermost atoms alone moved the mean by at most about 0.25 eV.", "bulk_HSE06_and_r2SCAN_edges_seconds_on_16_CPUs": 20, "crystals": ["MgTiO₃ is indexed in R-3, with a = 5.043 Å, c = 13.833 Å, as DFT relaxed it. It started from the Crystallography Open Database's entry 9003758, which PET-MAD relaxed first."], "structure_relaxed_by_PET_MAD": {"cell_angstrom": [[2.833, 4.172, 0.0], [-12.291, 8.345, 0.0], [0.0, 0.0, 29.397]], "elements": ["O", "O", "O", "O", "O", "O", "Mg", "Mg", "Ti", "Ti", "Ti", "Ti", "Mg", "Mg", "O", "O", "O", "O", "O", "O", "O", "O", "O", "O", "O", "O", "Mg", "Mg", "Ti", "Ti", "Ti", "Ti", "Mg", "Mg", "O", "O", "O", "O", "O", "O", "O", "O", "O", "O", "O", "O", "Mg", "Mg", "Ti", "Ti", "Ti", "Ti", "Mg", "Mg", "O", "O", "O", "O", "O", "O", "O", "O", "O", "O", "O", "O", "Mg", "Mg", "Ti", "Ti", "Ti", "Ti", "Mg", "Mg", "O", "O", "O", "O", "O", "O", "Cu", "Cu", "Cu", "Cu", "Cu", "Cu", "Cu", "Cu", "Cu", "Cu", "Cu", "Cu", "Cu", "Cu", "Cu", "Cu", "Cu", "Cu", "Cu", "Cu", "Cu", "Cu", "Cu", "Cu", "Cu", "Cu", "Cu", "Cu", "Cu", "Cu", "Cu", "Cu", "Cu", "Cu", "Cu", "Cu", "Cu", "Cu", "Cu", "Cu", "Cu", "Cu", "Cu", "Cu", "Cu", "Cu", "Cu", "Cu", "Cu", "Cu", "Cu", "Cu", "Cu", "Cu", "Cu", "Cu"], "positions_angstrom": [[-0.934, 2.451, 5.5], [-7.08, 6.624, 5.5], [-3.63, 3.218, 6.184], [-9.776, 7.39, 6.184], [1.459, 4.124, 6.15], [-4.686, 8.296, 6.15], [-5.586, 3.898, 6.618], [-11.731, 8.07, 6.618], [-2.428, 1.843, 6.478], [-8.574, 6.015, 6.478], [0.164, 3.041, 6.797], [-5.982, 7.214, 6.797], [-2.908, 4.89, 7.056], [-9.054, 9.063, 7.056], [-0.916, 4.713, 7.119], [-7.061, 8.885, 7.119], [-4.874, 5.633, 7.176], [-11.02, 9.806, 7.176], [-1.518, 2.239, 8.0], [-7.664, 6.412, 8.0], [-2.752, 6.767, 8.139], [-8.897, 10.94, 8.139], [0.715, 3.43, 8.873], [-5.43, 7.602, 8.873], [-3.309, 4.28, 8.94], [-9.455, 8.452, 8.94], [-1.298, 3.95, 9.203], [-7.443, 8.123, 9.203], [-4.438, 6.082, 9.178], [-10.583, 10.254, 9.178], [-1.737, 7.272, 9.631], [-7.882, 11.445, 9.631], [-1.51, 1.04, 9.638], [-7.656, 5.212, 9.638], [-5.668, 4.873, 9.895], [-11.813, 9.045, 9.895], [-0.72, 5.748, 9.95], [-6.866, 9.921, 9.95], [-3.394, 6.539, 10.678], [-9.54, 10.712, 10.678], [-1.357, 2.782, 10.856], [-7.502, 6.955, 10.856], [-4.026, 3.558, 11.613], [-10.175, 7.735, 11.612], [0.913, 4.45, 11.641], [-5.233, 8.632, 11.638], [-3.242, 8.295, 11.866], [-9.384, 12.462, 11.873], [-3.015, 2.037, 11.921], [-9.158, 6.214, 11.919], [-0.341, 3.265, 12.334], [-6.485, 7.44, 12.33], [-3.421, 5.364, 12.314], [-9.568, 9.536, 12.316], [-1.428, 5.011, 12.631], [-7.577, 9.197, 12.634], [0.679, 1.73, 12.685], [-5.46, 5.915, 12.66], [-1.989, 2.521, 13.436], [-8.133, 6.707, 13.426], [-3.255, 7.103, 13.53], [-9.399, 11.277, 13.55], [0.164, 3.703, 14.368], [-5.985, 7.883, 14.358], [-3.824, 4.605, 14.367], [-9.973, 8.776, 14.374], [-1.852, 4.324, 14.569], [-7.987, 8.51, 14.565], [1.209, 2.149, 14.634], [-4.936, 6.329, 14.619], [-2.273, 7.538, 15.01], [-8.409, 11.704, 15.034], [0.797, 5.463, 15.07], [-5.319, 9.626, 15.044], [-0.023, 0.999, 15.391], [-6.173, 5.186, 15.295], [-1.213, 6.077, 15.307], [-7.301, 10.267, 15.323], [-3.85, 6.866, 16.062], [-9.988, 11.007, 16.057], [0.154, 5.326, 17.812], [1.528, 7.401, 17.664], [-0.8, 7.678, 17.728], [-3.2, 7.98, 17.738], [0.643, 9.723, 17.649], [-1.771, 10.03, 17.724], [-4.178, 10.355, 17.709], [-6.537, 10.599, 17.48], [-2.758, 12.452, 17.784], [-5.1, 12.632, 17.694], [-7.438, 12.957, 17.779], [2.512, 5.088, 17.581], [-6.045, 15.07, 17.785], [3.904, 7.162, 17.716], [1.18, 4.305, 19.786], [2.595, 6.385, 19.72], [0.233, 6.705, 19.82], [-2.132, 6.972, 19.752], [1.64, 8.777, 19.78], [-0.716, 9.079, 19.765], [-3.08, 9.366, 19.751], [-5.456, 9.674, 19.768], [-1.667, 11.451, 19.799], [-4.029, 11.74, 19.8], [-6.403, 12.0, 19.76], [-8.771, 12.352, 19.764], [-4.983, 14.108, 19.744], [-7.348, 14.423, 19.804], [2.221, 3.314, 21.841], [3.638, 5.4, 21.841], [1.275, 5.698, 21.841], [-1.088, 5.996, 21.841], [2.691, 7.784, 21.841], [0.328, 8.082, 21.841], [-2.034, 8.38, 21.841], [-4.397, 8.678, 21.841], [-0.618, 10.466, 21.841], [-2.981, 10.764, 21.841], [-5.344, 11.062, 21.841], [-7.707, 11.36, 21.841], [-3.927, 13.149, 21.841], [-6.29, 13.447, 21.841], [0.015, 5.102, 23.897], [1.432, 7.188, 23.897], [-0.931, 7.486, 23.897], [-3.294, 7.784, 23.897], [0.485, 9.572, 23.897], [-1.878, 9.87, 23.897], [-4.241, 10.168, 23.897], [-6.604, 10.466, 23.897], [-2.824, 12.255, 23.897], [-5.187, 12.553, 23.897], [-7.55, 12.851, 23.897], [2.378, 4.804, 23.897], [-6.134, 14.937, 23.897], [3.794, 6.89, 23.897]]}, "structure_relaxed_by_DFT": {"cell_angstrom": [[2.833, 4.172, 0.0], [-12.291, 8.345, 0.0], [0.0, 0.0, 29.397]], "elements": ["O", "O", "O", "O", "O", "O", "Mg", "Mg", "Ti", "Ti", "Ti", "Ti", "Mg", "Mg", "O", "O", "O", "O", "O", "O", "O", "O", "O", "O", "O", "O", "Mg", "Mg", "Ti", "Ti", "Ti", "Ti", "Mg", "Mg", "O", "O", "O", "O", "O", "O", "O", "O", "O", "O", "O", "O", "Mg", "Mg", "Ti", "Ti", "Ti", "Ti", "Mg", "Mg", "O", "O", "O", "O", "O", "O", "O", "O", "O", "O", "O", "O", "Mg", "Mg", "Ti", "Ti", "Ti", "Ti", "Mg", "Mg", "O", "O", "O", "O", "O", "O", "Cu", "Cu", "Cu", "Cu", "Cu", "Cu", "Cu", "Cu", "Cu", "Cu", "Cu", "Cu", "Cu", "Cu", "Cu", "Cu", "Cu", "Cu", "Cu", "Cu", "Cu", "Cu", "Cu", "Cu", "Cu", "Cu", "Cu", "Cu", "Cu", "Cu", "Cu", "Cu", "Cu", "Cu", "Cu", "Cu", "Cu", "Cu", "Cu", "Cu", "Cu", "Cu", "Cu", "Cu", "Cu", "Cu", "Cu", "Cu", "Cu", "Cu", "Cu", "Cu", "Cu", "Cu", "Cu", "Cu"], "positions_angstrom": [[-0.934, 2.451, 5.5], [-7.08, 6.624, 5.5], [-3.63, 3.218, 6.184], [-9.776, 7.39, 6.184], [1.459, 4.124, 6.15], [-4.686, 8.296, 6.15], [-5.586, 3.898, 6.618], [-11.731, 8.07, 6.618], [-2.428, 1.843, 6.478], [-8.574, 6.015, 6.478], [0.164, 3.041, 6.797], [-5.982, 7.214, 6.797], [-2.908, 4.89, 7.056], [-9.054, 9.063, 7.056], [-0.916, 4.713, 7.119], [-7.061, 8.885, 7.119], [-4.874, 5.633, 7.176], [-11.02, 9.806, 7.176], [-1.518, 2.239, 8.0], [-7.664, 6.412, 8.0], [-2.752, 6.767, 8.139], [-8.897, 10.94, 8.139], [0.715, 3.43, 8.873], [-5.43, 7.602, 8.873], [-3.309, 4.28, 8.94], [-9.455, 8.452, 8.94], [-1.298, 3.95, 9.203], [-7.443, 8.123, 9.203], [-4.438, 6.082, 9.178], [-10.583, 10.254, 9.178], [-1.737, 7.272, 9.631], [-7.882, 11.445, 9.631], [-1.51, 1.04, 9.638], [-7.656, 5.212, 9.638], [-5.668, 4.873, 9.895], [-11.813, 9.045, 9.895], [-0.72, 5.748, 9.95], [-6.866, 9.921, 9.95], [-3.394, 6.539, 10.678], [-9.54, 10.712, 10.678], [-1.357, 2.782, 10.856], [-7.502, 6.955, 10.856], [-4.024, 3.561, 11.591], [-10.175, 7.738, 11.59], [0.914, 4.449, 11.624], [-5.233, 8.632, 11.618], [-3.244, 8.292, 11.884], [-9.387, 12.456, 11.893], [-3.009, 2.039, 11.925], [-9.154, 6.215, 11.923], [-0.333, 3.266, 12.34], [-6.477, 7.442, 12.334], [-3.416, 5.36, 12.318], [-9.565, 9.533, 12.324], [-1.425, 5.016, 12.619], [-7.576, 9.202, 12.622], [0.676, 1.729, 12.657], [-5.459, 5.915, 12.627], [-1.988, 2.52, 13.423], [-8.132, 6.705, 13.412], [-3.256, 7.099, 13.515], [-9.406, 11.272, 13.542], [0.166, 3.701, 14.349], [-5.98, 7.882, 14.327], [-3.821, 4.602, 14.324], [-9.971, 8.766, 14.335], [-1.849, 4.334, 14.57], [-7.984, 8.511, 14.569], [1.222, 2.142, 14.619], [-4.921, 6.323, 14.599], [-2.26, 7.539, 15.003], [-8.396, 11.704, 15.033], [0.806, 5.458, 15.068], [-5.314, 9.62, 15.034], [-0.014, 0.992, 15.378], [-6.167, 5.185, 15.268], [-1.202, 6.083, 15.291], [-7.297, 10.263, 15.302], [-3.857, 6.86, 16.031], [-9.988, 10.97, 16.041], [0.156, 5.324, 17.789], [1.537, 7.399, 17.664], [-0.8, 7.67, 17.709], [-3.186, 7.982, 17.702], [0.644, 9.711, 17.656], [-1.756, 10.024, 17.707], [-4.163, 10.358, 17.684], [-6.524, 10.609, 17.474], [-2.75, 12.458, 17.778], [-5.094, 12.643, 17.687], [-7.428, 12.965, 17.768], [2.52, 5.08, 17.569], [-6.029, 15.09, 17.752], [3.908, 7.166, 17.696], [1.189, 4.301, 19.758], [2.597, 6.382, 19.708], [0.234, 6.704, 19.798], [-2.133, 6.966, 19.729], [1.648, 8.776, 19.76], [-0.714, 9.074, 19.75], [-3.083, 9.365, 19.728], [-5.454, 9.678, 19.751], [-1.662, 11.448, 19.764], [-4.023, 11.739, 19.778], [-6.397, 12.004, 19.748], [-8.768, 12.35, 19.745], [-4.981, 14.108, 19.717], [-7.343, 14.427, 19.765], [2.231, 3.318, 21.808], [3.647, 5.404, 21.808], [1.284, 5.702, 21.808], [-1.079, 6.0, 21.808], [2.701, 7.788, 21.808], [0.338, 8.086, 21.808], [-2.025, 8.384, 21.808], [-4.388, 8.682, 21.808], [-0.609, 10.47, 21.808], [-2.972, 10.769, 21.808], [-5.334, 11.067, 21.808], [-7.697, 11.365, 21.808], [-3.918, 13.153, 21.808], [-6.281, 13.451, 21.808], [0.024, 5.106, 23.864], [1.441, 7.192, 23.864], [-0.922, 7.49, 23.864], [-3.285, 7.788, 23.864], [0.494, 9.576, 23.864], [-1.868, 9.874, 23.864], [-4.231, 10.172, 23.864], [-6.594, 10.47, 23.864], [-2.815, 12.259, 23.864], [-5.178, 12.557, 23.864], [-7.54, 12.855, 23.864], [2.387, 4.808, 23.864], [-6.124, 14.941, 23.864], [3.804, 6.894, 23.864]]}, "run_times": ["search of a film's placings with PET-MAD (136 atoms): 63 s on 16 vCPUs (Intel Xeon).", "r²SCAN+rVV10 relaxation of a slab, 5 runs (56 to 136 atoms): 56 to 611 s each on 16 vCPUs (AMD EPYC).", "r²SCAN+rVV10 levels of a slab (136 atoms): 189 s on 16 vCPUs (AMD EPYC)."]}